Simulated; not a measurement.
{"formula": "Sr3GaIrO7", "space_group": "Cm", "property": "magnetic moments under pressure", "method": {"name": "r²SCAN, from cells of slightly less and more volume with the shape and atoms relaxed, at 0 K", "program": "dft", "known_error": "In our tests of r²SCAN on three strongly magnetic metals, the net moment's fall with pressure was within 12% of the measured one in two of them, but three times too small in YFe₂, and in 29 crystals whose d ln m/d ln V was 1 or more, another meta-GGA found no magnetic order in half, and typically differed by a factor of two in the rest."}, "notes": ["The values leave out spin–orbit coupling.", "The remaining notes are on the crystal's structure and ground state.", "Without a U, r²SCAN can turn an insulating oxide or halide with moments into a metal.", "The magnetic orders were compared without spin–orbit coupling, which is strong on Ir, and can change which is lowest.", "r²SCAN can give a metal moments that are too large, or that the real one lacks, and can choose the wrong order."], "caution": "Some of these results are doubtful; see the notes after them.", "structure": {"cell": {"a": 21.516, "b": 3.88, "c": 7.703, "beta": 100.3}, "sites": [["Sr", "2a", 0, 0, 0], ["Sr", "2a", 0.0004, 0, 0.5053], ["Sr", "2a", 0.1664, 0, 0.086], ["Sr", "2a", 0.1699, 0, 0.5874], ["Sr", "2a", 0.3715, 0, 0.6877], ["Sr", "2a", 0.3728, 0, 0.19], ["Ga", "2a", 0.5749, 0, 0.291], ["Ga", "2a", 0.5753, 0, 0.7894], ["Ir", "2a", 0.781, 0, 0.3923], ["Ir", "2a", 0.7812, 0, 0.8942], ["O", "2a", 0.0867, 0, 0.2975], ["O", "2a", 0.0871, 0, 0.7948], ["O", "2a", 0.2852, 0, 0.3947], ["O", "2a", 0.2856, 0, 0.8959], ["O", "2a", 0.484, 0, 0.2518], ["O", "2a", 0.4844, 0, 0.7381], ["O", "2a", 0.5831, 0, 0.0442], ["O", "2a", 0.5918, 0, 0.5486], ["O", "2a", 0.6915, 0, 0.3208], ["O", "2a", 0.6916, 0, 0.8764], ["O", "2a", 0.7659, 0, 0.6356], ["O", "2a", 0.7987, 0, 0.152], ["O", "2a", 0.8762, 0, 0.4604], ["O", "2a", 0.8768, 0, 0.9215]], "relaxed_in": "r²SCAN", "starting_structure": "a calculated one, made by putting other elements into a structure from the Materials Project or the Crystallography Open Database and relaxing it with the learned potential PET-OMat"}, "values": {"log_moment_slope_with_log_volume": 0.11, "hydrostatic_bulk_modulus_GPa": 120}, "ground_state": {"method": "r²SCAN", "program": "dft", "energy_above_hull_meV_per_atom": 55, "magnetic_order": "ferromagnetic", "kind_of_order_is_decided_in_this_method": false}, "notes_on_the_results": {"notes": ["Those differ slightly, which adds to the error of any difference between the runs, and can by itself fail a check.", "With 2% less and more volume (steps of 0.02 in ln V), and the shape and atoms relaxed, in the same magnetic order, the pressure changes by +2.55 and −2.26 GPa, which is a bulk modulus of 120 GPa. Each 1% of volume changes a by 0.56%, b by 0.22% and c by 0.21%, and the angles too.", "The integral of the spin density's size, which is 0.17 μB per atom, changes by −0.34% when squeezed and by +0.10% when stretched, so d ln m/d ln V is 0.11. The net moment changes by −0.007 and +0.001 μB per formula unit.", "The remaining notes are on the crystal's structure and ground state.", "The crystal's relaxation began in space group I4mm with 12 atoms in the primitive cell, and didn't keep that symmetry.", "The magnetic order is undecided, since an order that lay near or below parallel spins in rougher runs has no final run on this structure.", "By the formula's charges, its Ir has four 5d electrons, and in an octahedron spin–orbit coupling usually leaves such an ion with no moment (J = 0). So the real crystal may well have no moments on Ir, and no order of them. In our tests K₂OsBr₆ and Ba₂YIrO₆ kept their moments even with the coupling, though both are really non-magnetic (Warzanowski et al., doi:10.1103/PhysRevB.108.125120, 2023; and Hammerath et al., arXiv:1707.06027, 2017)."]}, "run_times": {"this_property": ["r²SCAN relaxation in a fixed cell, 8 runs (48 atoms, 144 k-points, spin-polarised): from 34 min (3 steps) to 1.8 h (8 steps) on 16 vCPUs, summing to 9.4 h.", "r²SCAN relaxation in a fixed cell (48 atoms, 144 k-points, spin-polarised, 7 steps): 11 min on 16 vCPUs (Intel Xeon).", "Together these used 153 vCPU-hours."]}}